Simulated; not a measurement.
{"formula": "V2MnIr2CuGa2", "space_group": "P-4m2", "property": "electric field gradients and quadrupole couplings", "method": {"name": "r²SCAN", "program": "dft", "known_error": "These runs use the DFT code's usual PAW data, as the ground state did."}, "notes": ["The gradients are for atoms at rest. Vzz is the tensor's principal value of largest size. A coupling is the size of eQVzz/h, for the isotope's tabulated quadrupole moment Q (Stone, IAEA, INDC(NDS)-0833, 2021). A site's number counts its element's sites in the structure's order.", "Spin–orbit coupling is left out, which can move the gradients at and beside Ir. In our tests it moved some heavy elements' by next to nothing, and Bi's in Bi₂Se₃ by over half.", "The gradients are those of the magnetic state, whose order, uneven filling of the orbitals or slight distortion can give a site a gradient or an asymmetry that the structure's symmetry forbids. Where it makes a site's atoms differ, the largest is given. An NQR line leaves out the hyperfine field of that order, which would split it.", "The remaining notes are on the crystal's structure and ground state.", "r²SCAN can give a metal moments that are too large, or that the real one lacks, and can choose the wrong order."], "caution": "Some of these results are doubtful; see the notes after them.", "structure": {"cell": {"a": 4.251, "c": 5.963}, "sites": [["V", "2g", 0, 0.5, 0.2464], ["Mn", "1a", 0, 0, 0], ["Ir", "1b", 0.5, 0.5, 0], ["Ir", "1d", 0, 0, 0.5], ["Cu", "1c", 0.5, 0.5, 0.5], ["Ga", "2g", 0, 0.5, 0.7437]], "relaxed_in": "r²SCAN", "starting_structure": "a calculated one from the Open Quantum Materials Database"}, "values": {"sites": {"V": {"Vzz_1e21_V_per_m2": 1.17, "asymmetry": 0.99, "isotope": "51V", "quadrupole_coupling_size_MHz": 1.47, "highest_NQR_line_MHz": 0.283}, "Mn": {"Vzz_1e21_V_per_m2": 0.11, "asymmetry": 0.0, "isotope": "55Mn", "quadrupole_coupling_size_MHz": 0.908, "highest_NQR_line_MHz": 0.272}, "Ir1": {"Vzz_1e21_V_per_m2": 2.98, "asymmetry": 0.0, "Vzz_axis": "along c", "isotope": "191Ir", "quadrupole_coupling_size_MHz": 58.8, "highest_NQR_line_MHz": 29.4}, "Ir2": {"Vzz_1e21_V_per_m2": -3.16, "asymmetry": 0.0, "Vzz_axis": "along c", "isotope": "191Ir", "quadrupole_coupling_size_MHz": 62.3, "highest_NQR_line_MHz": 31.2}, "Cu": {"Vzz_1e21_V_per_m2": -0.63, "asymmetry": 0.0, "isotope": "63Cu", "quadrupole_coupling_size_MHz": 3.34, "highest_NQR_line_MHz": 1.67}, "Ga": {"Vzz_1e21_V_per_m2": 1.9, "asymmetry": 0.8, "isotope": "69Ga", "quadrupole_coupling_size_MHz": 7.84, "highest_NQR_line_MHz": 4.32}}}, "ground_state": {"method": "r²SCAN", "program": "dft", "energy_above_hull_meV_per_atom": 74, "magnetic_order": "antiferromagnetic"}, "notes_on_the_results": {"notes": ["By Löwdin's projections in the DFT code, Ir1's d orbitals hold 8.01 electrons, and dxy + dx²−y² − (dxz + dyz)/2 − dz² is −0.04, with z along the axis of Vzz; Ir2's d orbitals hold 8.06 electrons, and dxy + dx²−y² − (dxz + dyz)/2 − dz² is +0.04, with z along the axis of Vzz. These counts move charge from anions to cations, so they compare only between sites with like neighbours, and to about 0.03 electron. A positive imbalance makes Vzz more positive, but uneven p orbitals, which aren't counted, often outweigh it.", "The gradient at Ir1 and Ir2 is less sure than the known error says.", "At V, Mn, Cu and Ga, a coarser mesh of k-points may change the gradient by up to a quarter, or by 0.04 × 10²¹ V/m² where it is small.", "Where the asymmetry is near 1, Vzz's sign and axis say little."]}, "run_times": {"this_property": ["r²SCAN single point with electric field gradients (16 atoms, 864 k-points, spin-polarised): 4.0 min on 16 vCPUs (Intel Xeon).", "r²SCAN single point with electric field gradients on a coarser k-mesh as a check (16 atoms, 384 k-points, spin-polarised): 5.4 min on 4 vCPUs (Intel Xeon).", "r²SCAN single point (16 atoms, 384 k-points, spin-polarised): 83 s on 16 vCPUs (AMD EPYC).", "Together these used 1.8 vCPU-hours."]}}